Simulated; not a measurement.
{"material": "amorphous Ta₈₇Te₁₃ oxide", "family": "optical oxide films and glasses", "design": {"base": "Ta", "second": "Te", "second_percent": 13, "third": null, "third_percent": 0, "fourth": null, "fourth_percent": 0}, "nominal_atomic_percent": {"O": 70.89, "Ta": 25.33, "Te": 3.78}, "method": "One cell of this glass, which learned potentials quenched from the melt and DFT then relaxed. One cell's values scatter about the glass's. Springs kept the hot anions from pairing. So fast a quench leaves more disorder than a real glass has, and the composition may really crystallise or unmix. VASP then calculated the cells in r²SCAN+rVV10 at one k-point, without spin. A cell counts as relaxed if no force is over 0.15 eV/Å. A learned potential proposes how the ions follow a strain or a field, and directions in which it slides are pinned. That can leave one cell's modulus a fifth too high. The moduli are Voigt's averages, an upper bound. Neighbours are counted within 1.32 times the cation's usual distance to its three nearest anions, and their means are over the cations. The mean bond length averages each kind of bond's median. The formation energy is from the elements' crystals and molecules, whose runs had their own cutoff and k-meshes, with no correction. The electrons' responses are plain r²SCAN's. The spectrum is of independent electrons on a finer mesh, with the empty bands raised by HSE06's shift. Tauc's line is fitted where α is 30,000 to 200,000 per cm, and no gap is given where it ends well below the cells' lowest transitions. The index is at 633 nm, from ε∞ in a finite field, with that spectrum's dispersion.", "check_against_measurements": {"summary": "Against measurements on dense films and bulk glasses of oxides and oxynitrides, this method's mean error, and its root-mean-square error in a change, were: density 1% low and 5% (45 cases); Young's modulus 18% low and 21% (29 cases); index 1% high and 3% (34 cases); dielectric constant κ 3% low and 37% (76 cases); Tauc gap 13% low and 23% (31 cases, and 1 with no value). Over amorphous materials of all sorts, they were 1% high and 2% for 50 bond lengths, and 1% high and 13% for 53 coordination numbers. No formation energy or thermal conductivity was compared.", "properties": {"density": {"bar": "met", "least_change_taken_as_resolved": "12%"}, "Young's modulus": {"bar": "missed, with an error in a change of 21% (23% among films), against a bar of 11% and 64% for predicting no change", "least_change_taken_as_resolved": "26%"}, "refractive index": {"bar": "missed, with an error in a change of 4.1% among films, against a bar of 3.5% and 19% for predicting no change", "least_change_taken_as_resolved": "7%"}, "dielectric constant κ": {"bar": "missed, with an error in a change of 37% (45% among films), against a bar of 15% and 90% for predicting no change", "least_change_taken_as_resolved": "57%"}, "Tauc gap": {"bar": "missed, with an error in a change of 23%, against a bar of 9% and 39% for predicting no change", "least_change_taken_as_resolved": "26%"}, "mean bond length": {"bar": "missed, with an error in a change of 2.7% among films, against a bar of 2% and 22% for predicting no change", "least_change_taken_as_resolved": "4%"}, "mean coordination number": {"bar": "missed, with an error in a change of 13% (15% among films), against a bar of 10% and 69% for predicting no change", "least_change_taken_as_resolved": "17%"}}}, "atoms_in_the_cell": {"O": 73, "Ta": 26, "Te": 4}, "density_g_per_cm3": 6.979, "youngs_modulus_gpa": 79.082, "mean_coordination": 5.367, "mean_bond_length_angstrom": 1.953, "formation_energy_ev_per_atom": -2.783, "bulk_modulus_gpa": 53.047, "shear_modulus_gpa": 31.594, "failures": [], "structure_from_the_learned_potential": {"cubic_cell_side_angstrom": 11.593, "positions_angstrom": {"O": [[0.798, 9.526, 4.171], [2.667, 10.175, 6.261], [0.941, 11.07, 11.281], [10.37, 2.655, 5.301], [4.029, 11.192, 8.085], [3.217, 9.656, 2.665], [5.757, 2.361, 2.459], [1.815, 0.676, 4.996], [10.913, 11.579, 8.617], [6.992, 4.771, 2.578], [1.608, 3.371, 5.832], [3.647, 0.364, 1.359], [7.515, 1.932, 5.073], [1.693, 1.078, 7.811], [5.689, 10.785, 10.611], [3.801, 5.717, 7.476], [6.735, 3.481, 7.221], [1.108, 9.045, 1.531], [0.829, 3.99, 3.46], [9.98, 5.647, 1.042], [10.536, 0.893, 2.989], [1.725, 10.133, 8.892], [9.258, 6.776, 9.835], [3.264, 2.635, 3.219], [1.234, 0.043, 2.365], [5.035, 1.996, 11.307], [2.434, 2.76, 0.658], [6.166, 11.441, 6.215], [0.805, 5.348, 8.259], [4.471, 4.663, 0.995], [7.82, 4.552, 5.212], [8.433, 10.147, 6.934], [2.429, 4.54, 10.24], [4.097, 1.872, 6.122], [6.948, 8.285, 10.513], [8.182, 0.339, 9.933], [8.767, 6.554, 6.392], [1.342, 5.224, 0.943], [8.731, 4.234, 9.103], [5.863, 7.095, 2.547], [7.419, 5.575, 11.552], [0.574, 2.044, 10.192], [4.922, 6.976, 0.042], [4.473, 8.746, 9.244], [11.244, 3.168, 1.229], [3.331, 5.187, 4.895], [8.308, 1.115, 7.497], [5.312, 3.604, 4.764], [2.923, 0.711, 10.125], [5.686, 1.514, 8.573], [5.62, 9.385, 1.324], [9.146, 9.529, 9.449], [10.219, 4.621, 6.955], [7.804, 0.912, 1.152], [8.712, 2.55, 2.976], [10.249, 5.06, 3.836], [10.104, 0.482, 0.245], [3.487, 7.717, 4.241], [2.634, 6.994, 10.448], [8.879, 3.254, 0.118], [6.078, 6.515, 5.279], [5.727, 9.675, 4.236], [4.355, 8.24, 6.712], [3.371, 9.559, 11.517], [2.028, 7.681, 7.977], [0.401, 6.02, 5.677], [7.033, 6.064, 8.268], [11.087, 4.583, 10.546], [10.605, 0.029, 5.318], [8.256, 11.206, 4.167], [0.512, 6.814, 2.953], [7.951, 8.439, 4.867], [2.967, 7.127, 1.798]], "Ta": [[7.334, 10.139, 5.31], [2.178, 10.593, 1.019], [9.14, 11.124, 8.432], [11.308, 5.187, 2.273], [4.299, 6.666, 5.727], [4.76, 0.687, 9.974], [2.476, 6.025, 8.773], [8.048, 4.789, 7.401], [0.492, 11.396, 4.056], [3.356, 3.304, 4.912], [6.812, 3.261, 3.742], [1.007, 3.514, 11.199], [3.18, 9.294, 7.91], [9.637, 2.053, 1.32], [5.096, 8.905, 11.023], [1.069, 0.204, 9.527], [4.069, 2.141, 1.418], [6.623, 1.573, 6.924], [6.076, 5.741, 1.199], [9.377, 1.256, 4.487], [3.037, 5.954, 0.384], [4.891, 8.743, 2.909], [11.58, 4.106, 5.115], [9.251, 4.983, 10.817], [1.754, 8.207, 3.081], [2.929, 0.428, 6.658]], "Te": [[7.99, 6.446, 4.621], [11.041, 6.314, 7.263], [7.955, 7.876, 8.984], [8.414, 11.136, 0.058]]}}, "structure_relaxed_by_dft": {"cubic_cell_side_angstrom": 11.495, "positions_angstrom": {"O": [[0.822, 9.508, 4.067], [2.805, 10.13, 6.174], [0.692, 10.754, 11.119], [10.266, 2.641, 5.375], [3.961, 11.116, 8.15], [3.194, 9.616, 2.495], [5.764, 2.378, 2.447], [1.836, 0.745, 4.991], [10.75, 0.046, 8.483], [7.034, 4.775, 2.599], [1.62, 3.388, 5.899], [3.757, 0.328, 1.388], [7.446, 1.934, 5.082], [1.773, 1.115, 7.899], [5.69, 10.68, 10.537], [3.773, 5.541, 7.278], [6.585, 3.561, 7.169], [1.115, 9.006, 1.39], [0.829, 3.895, 3.49], [9.916, 5.568, 1.029], [10.505, 0.943, 2.981], [1.632, 9.972, 8.676], [9.254, 6.702, 9.646], [3.258, 2.567, 3.208], [1.286, 0.065, 2.231], [4.937, 2.0, 11.147], [2.432, 2.695, 0.678], [5.993, 11.394, 6.19], [0.75, 5.329, 8.252], [4.474, 4.569, 1.019], [7.793, 4.548, 5.181], [8.269, 10.12, 6.91], [2.43, 4.435, 10.138], [4.122, 1.927, 6.157], [6.944, 8.151, 10.43], [8.027, 0.401, 9.927], [8.674, 6.567, 6.359], [1.341, 5.139, 0.934], [8.615, 4.132, 9.032], [5.857, 7.069, 2.514], [7.405, 5.549, 11.449], [0.588, 1.916, 10.164], [4.919, 6.85, 0.027], [4.547, 8.686, 9.086], [11.163, 3.111, 1.231], [3.234, 5.191, 4.651], [8.089, 1.184, 7.492], [5.253, 3.614, 4.745], [2.805, 0.305, 10.43], [5.539, 1.537, 8.561], [5.647, 9.302, 1.243], [9.022, 9.528, 9.426], [10.13, 4.68, 6.949], [7.715, 0.887, 1.213], [8.647, 2.526, 2.993], [10.175, 5.028, 3.865], [9.966, 0.398, 0.276], [3.502, 7.715, 4.127], [2.739, 6.874, 10.272], [8.814, 3.201, 0.105], [6.031, 6.392, 5.158], [5.614, 9.788, 4.11], [4.376, 8.132, 6.604], [3.353, 9.339, 11.385], [2.082, 7.546, 7.841], [0.443, 6.011, 5.669], [6.966, 6.075, 8.25], [11.013, 4.504, 10.423], [10.568, 0.01, 5.255], [8.187, 11.133, 4.147], [0.485, 6.77, 2.876], [7.695, 8.386, 4.885], [2.947, 7.044, 1.724]], "Ta": [[7.17, 10.127, 5.283], [2.223, 10.607, 0.804], [8.95, 11.13, 8.381], [11.229, 5.111, 2.277], [4.258, 6.581, 5.595], [4.641, 0.578, 9.928], [2.502, 5.86, 8.652], [7.974, 4.794, 7.363], [0.546, 11.364, 3.951], [3.3, 3.329, 4.858], [6.8, 3.265, 3.76], [0.974, 3.419, 11.145], [3.187, 9.178, 7.814], [9.528, 1.98, 1.318], [5.09, 8.744, 10.911], [0.939, 0.077, 9.452], [4.099, 2.125, 1.415], [6.383, 1.668, 6.888], [6.071, 5.68, 1.218], [9.31, 1.248, 4.502], [3.042, 5.827, 0.342], [4.844, 8.729, 2.843], [11.476, 4.092, 5.156], [9.182, 4.917, 10.712], [1.73, 8.184, 2.912], [2.926, 0.486, 6.638]], "Te": [[7.95, 6.441, 4.582], [10.987, 6.359, 7.24], [7.931, 7.846, 8.879], [8.253, 10.998, 0.09]]}}, "run_times": ["melt and quench on the learned potential PET-MAD-S 1.6 (with VASP's single points, to correct its pressure), 6 runs (100 to 103 atoms): 7,101 to 8,762 s each on 4 vCPUs (AMD EPYC).", "r²SCAN+rVV10 relaxation in VASP, 6 runs (100 to 103 atoms): 614 to 2,279 s each on 16 vCPUs (AMD EPYC).", "r²SCAN response to a field in VASP, 4 runs (103 atoms): 1,470 to 2,846 s each on 16 vCPUs (AMD EPYC, Intel Xeon).", "r²SCAN response to a field in VASP (again, by damped steps, as the Born charges had missed their sum rule), 2 runs (103 atoms): 2,002 to 4,770 s each on 16 vCPUs (AMD EPYC, Intel Xeon).", "r²SCAN+rVV10 force constants in VASP, 4 runs (103 atoms): 467 to 2,067 s each on 16 vCPUs (AMD EPYC, Intel Xeon).", "r²SCAN+rVV10 elastic constants in VASP, 6 runs (100 to 103 atoms): 840 to 1,415 s each on 16 vCPUs (AMD EPYC, Intel Xeon).", "HSE06 levels in VASP, 4 runs (103 atoms): 321 to 440 s each on 16 vCPUs (AMD EPYC, Intel Xeon).", "r²SCAN optical spectrum in VASP, 4 runs (103 atoms): 964 to 1,613 s each on 16 vCPUs (AMD EPYC)."]}